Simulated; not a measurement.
{"formula": "Pb7Bi4Se13", "space_group": "C2/m", "property": "electric field gradients and quadrupole couplings", "method": {"name": "r²SCAN+rVV10", "program": "dft", "known_error": "In our tests on 74 crystals, 83 quadrupole couplings of various elements lay typically 10% from the measured ones, and within 25% four times in five, though small ones can be far off."}, "notes": ["The gradients are for atoms at rest. Vzz is the tensor's principal value of largest size. A coupling is the size of eQVzz/h, for the isotope's tabulated quadrupole moment Q (Stone, IAEA, INDC(NDS)-0833, 2021, and for Bi arXiv:2503.19488). A site's number counts its element's sites in the structure's order. The gradients are calculated with harder PAW data than usual, which can change the gradients at elements other than Bi by about a tenth.", "Spin–orbit coupling is left out, which can move the gradients at and beside Pb and Bi. In our tests it moved some heavy elements' by next to nothing, and Bi's in Bi₂Se₃ by over half.", "The remaining notes are on the crystal's structure and ground state.", "The ground state's band edges weren't searched for again with spin–orbit coupling, so its gap with that may be too wide. The ground state's two gaps alone don't show whether spin–orbit coupling has inverted the bands.", "Without spin–orbit coupling, the gap in r²SCAN+rVV10 of a compound of Pb, Bi or Po can be far wider than the real one, as it is in PbTe and Bi₂Te₃.", "With spin–orbit coupling a gap in r²SCAN+rVV10 is usually too narrow, unless the bands are inverted, so it needn't be nearer the real one than the gap without."], "values": {"sites": {"Pb1": {"Vzz_1e21_V_per_m2": -4.06, "asymmetry": 0.34}, "Pb2": {"Vzz_1e21_V_per_m2": -13.2, "asymmetry": 0.12}, "Pb3": {"Vzz_1e21_V_per_m2": 17.8, "asymmetry": 0.33}, "Pb4": {"Vzz_1e21_V_per_m2": 6.46, "asymmetry": 0.45}, "Bi1": {"Vzz_1e21_V_per_m2": -12.7, "asymmetry": 0.03, "Vzz_axis": "towards a neighbouring Se", "isotope": "209Bi", "quadrupole_coupling_size_MHz": 129, "highest_NQR_line_MHz": 21.5}, "Bi2": {"Vzz_1e21_V_per_m2": -11.6, "asymmetry": 0.0, "Vzz_axis": "towards a neighbouring Se", "isotope": "209Bi", "quadrupole_coupling_size_MHz": 118, "highest_NQR_line_MHz": 19.7}, "Se1": {"Vzz_1e21_V_per_m2": 3.02, "asymmetry": 0.4}, "Se2": {"Vzz_1e21_V_per_m2": -9.69, "asymmetry": 0.31}, "Se3": {"Vzz_1e21_V_per_m2": -16.4, "asymmetry": 0.21}, "Se4": {"Vzz_1e21_V_per_m2": 9.93, "asymmetry": 0.01}, "Se5": {"Vzz_1e21_V_per_m2": -7.49, "asymmetry": 0.28}, "Se6": {"Vzz_1e21_V_per_m2": -7.9, "asymmetry": 0.43}, "Se7": {"Vzz_1e21_V_per_m2": 8.88, "asymmetry": 0.75}}}, "structure": {"cell": {"a": 14.072, "b": 4.229, "c": 23.654, "beta": 96.79}, "sites": [["Pb", "2a", 0, 0, 0], ["Pb", "4i", 0.1472, 0, 0.5414], ["Pb", "4i", 0.2611, 0, 0.2844], ["Pb", "4i", 0.4799, 0, 0.163], ["Bi", "4i", 0.2571, 0, 0.9138], ["Bi", "4i", 0.4407, 0, 0.6234], ["Se", "2d", 0, 0.5, 0.5], ["Se", "4i", 0.0784, 0, 0.6518], ["Se", "4i", 0.1207, 0, 0.1178], ["Se", "4i", 0.1514, 0, 0.8071], ["Se", "4i", 0.2082, 0, 0.408], ["Se", "4i", 0.3672, 0, 0.0402], ["Se", "4i", 0.3834, 0, 0.7314]], "relaxed_in": "r²SCAN+rVV10", "starting_structure": "a calculated one from the Materials Project"}, "ground_state": {"method": "r²SCAN+rVV10", "program": "dft", "energy_above_hull_meV_per_atom": 6, "magnetic_order": "none"}, "notes_on_the_results": {"notes": ["By Löwdin's projections, Bi1's p orbital along the axis of Vzz holds 0.79 electrons, and the two across it 0.76 each on average; Bi2's p orbital along the axis of Vzz holds 0.78 electrons, and the two across it 0.76 each on average. These counts move charge from anions to cations, so they compare only between sites with like neighbours, and to about 0.03 electron. In our tests an imbalance of under 0.2 electron followed the gradient poorly."]}, "run_times": {"this_property": ["r²SCAN+rVV10 single point with electric field gradients (24 atoms, 80 k-points, 800 eV cutoff): 1.8 min on 16 vCPUs (AMD EPYC).", "r²SCAN+rVV10 single point (24 atoms, 80 k-points): 51 s on 16 vCPUs (AMD EPYC).", "Together these used 42 vCPU-minutes."]}}